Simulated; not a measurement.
{"what": "The least recoil energy that knocks Ga off a surface, as in sputtering and in the ion step of plasma atomic layer etching", "surface": "a rearranged form of amorphous InGaZnO₄ with OH, then modified (added HCl: 4 in the cell, or 3.4 per nm²)", "kick": "It's given to the Ga atom, along the outward normal.", "series": "Other records change the material, its ending, the modifier, its coverage, the kicked atoms or the angle.", "method": "Born–Oppenheimer molecular dynamics in plane-wave PAW DFT, with r²SCAN in VASP, a cutoff of 400 eV and no dipole correction. It has Γ alone, Gaussian smearing of 0.08 eV, whose free energy it follows, and the PAW files Cl, Ga_d, H, In_d, O and Zn.", "search": "The kicked atoms are given one common velocity, and the rest start still, at 0 K. Velocity Verlet moves them on VASP's forces, with no thermostat and a time step that keeps each move under about 0.1 Å. As bonds stretch, the electrons are solved again from spin-polarised starts, and a lower state is taken. A trial near the threshold then goes back to about where that state became the lower. The energy that it still gains is added to the outward motion of the kicked atoms and their ligands. A trial ends once the leading atom has turned back, or has come clear, with whatever it carries, by 2.5 Å more than the covalent radii's sum and at least 4 Å, or by 0.8 Å less once it's over the whole slab and pulled by under 0.2 eV/Å. One that does neither in 1.6 ps or 700 steps, or that nears the slab's next image, counts as not leaving. One that is clear counts as leaving if it has energy to spare. That is its kinetic energy along the normal, less the binding that remains and the numerical drift of the total energy, of which a hot molecule, or one with atoms that weren't kicked, is charged only its rise's share. The binding comes from the slab and the fragment calculated apart, each neutral and as it stands. Kicks are tried until one that takes it off and one that doesn't lie within 6%. That assumes that a stronger kick never does less, which can fail where the atom runs into others or can take them with it. Where that seemed likely, a weaker kick was tried too.", "limits": "This is one site and one direction, and counts only the first flight. What leaves is taken to be neutral, and the electrons stay in their lowest state that was found. Their total spin is free to change, which a real flight may be too quick for, and would then cost more. There are no vibrations, which would spread the threshold, and no spin–orbit coupling, which would lower it for a heavy open-shell atom. It isn't the ion energy at which sputtering begins, since an ion passes on only part of its energy, and that has to be turned outwards.", "check_against_measurements": "Three thresholds in r²SCAN were checked against electron-beam damage. A threshold's largest part is the energy to free an atom, which was checked by 24 elements' cohesive energies, without zero-point or spin–orbit terms. In r²SCAN those are a mean of 0.36 eV (6%) off, and the differences between elements 0.51 eV (25%), of which 94% have the right sign. The three thresholds meet the marks that were set beforehand, and those differences miss theirs, of 20%. Neither check has a surface of this sort, so it's unchecked.", "slab": "Ga₁₂In₁₂Zn₁₂Cl₄H₁₈O₅₅, over 116 Å². The slab was cut from a glass that the learned potential PET-MAD-S 1.6 quenched from the melt, and that r²SCAN+rVV10 relaxed to zero stress. Its lower part is held, and carries three split water molecules. That potential placed the water, and annealed the slab, and r²SCAN+rVV10 then chose among several forms. This is one patch of 1.2 nm² of one glass, whose sites differ from each other and from other patches'. All that, and any count in its name, describes the surface as it was first made. A further search with nothing added, on learned potentials and then in DFT, found a rearranged form, which is the start here. Its energy against the first, in eV a cell, is -0.44 in r²SCAN+rVV10, -0.20 in RPBE and -0.43 in rev-vdW-DF2. Back bonds broken: 3 Ga–O, 2 In–O and 1 Zn–O. New ones: 2 In–O, 1 Ga–O and 1 Zn–O. A real surface needn't have this form. The modified layer is the lowest, in r²SCAN+rVV10 in our DFT code, of those that learned potentials proposed after 5,724 trial structures. A plasma leaves a layer that is less ordered, and often thicker. Its lattice is r²SCAN+rVV10's, from our DFT code. Its free atoms were relaxed in r²SCAN in VASP, to a largest force of 0.03 eV/Å.", "threshold_in_r²SCAN": {"eV": 16.8, "between_eV": [16.54, 17.43], "found": "where the spare energy vanishes, by interpolation", "the_Ga_leaves_just_above_it_as": "GaCl₂O(OH)Zn"}, "the_kicked_atoms": {"about": "In r²SCAN, before the kick. Bonds are judged by distance, up to 1.25 times the covalent radii's sum, but none is counted between a compound's cations, and only one for an H on a non-metal. Bader's charges scatter by about 0.1 e between like atoms.", "kicked_mass_Da": 69.7, "depth_of_the_Ga_under_the_highest_atom_Å": 2.62, "bonds_to_the_rest_Å": {"Ga–O": [1.83, 1.84, 1.9, 2.03], "Ga–Cl": [2.45]}, "in_the_way": "Going straight, a kicked Ga would pass 1.89 Å from Cl 108. They're 2.45 Å apart at rest, and their covalent radii sum to 2.24. That atom is carried off too.", "Bader_charges_e": {"the_kicked_Ga": 1.89, "mean_of_the_atoms_that_hold_it": {"Cl": -0.67, "O": -1.31}}, "the_slab's_gap_on_these_k_points_eV": 2.31}, "frozen_removal_energy": {"about": "The energy to take the kicked atoms far away with every atom frozen, theirs and the slab's, as single points on the r²SCAN structure. The slab and the free atoms are each neutral, and each the lowest that a few starting spins led to. The other methods start from r²SCAN's electronic states, and only rVV10 has long-range dispersion. Nothing relaxes, so it's more than a desorption energy.", "eV": {"r²SCAN": 12.89, "r²SCAN+rVV10": 13.14, "PBEsol": 12.98, "RPBE": 11.02, "HSE06": 13.13}, "the_methods": "agree that it costs energy", "spread_eV": 2.12, "spread_%_of_r²SCAN's": 16.5, "moments_in_r²SCAN_μB": {"free Ga": 1, "the slab that is left": 3.0}}, "least_energy_of_a_particle_that_could_give_the_kick": {"about": "By the kinematics of one elastic head-on collision, from the r²SCAN threshold. They hold only for one direct hit from behind the atom, as by an electron that has crossed a thin foil, and aren't thresholds for a plasma's ions.", "an_ion_eV": {"He": 81.9, "Ne": 24.2, "Ar": 18.2, "Kr": 17.0, "Xe": 18.6}, "an_electron_keV": 388.0}, "tests_of_the_method": {"The frozen removal energy in r²SCAN on a shifted 2×2 mesh": {"eV": 12.9, "difference_eV": 0.0, "difference_%": 0.0}}, "structure": {"about": "In Å, with atoms counted from 0.", "cell": [[10.829, 0.0, 0.0], [0.318, 10.751, 0.0], [0.0, 0.0, 26.6]], "symbols": ["O", "O", "Zn", "Zn", "O", "In", "In", "O", "O", "O", "Zn", "O", "O", "In", "Ga", "Ga", "O", "O", "O", "O", "O", "Zn", "O", "In", "In", "O", "O", "O", "O", "In", "O", "In", "Zn", "O", "Ga", "Zn", "In", "O", "Zn", "O", "O", "H", "H", "O", "H", "H", "O", "H", "H", "In", "O", "O", "O", "O", "Ga", "O", "O", "Zn", "O", "O", "Ga", "O", "O", "O", "Ga", "Ga", "In", "Zn", "In", "In", "Ga", "O", "Ga", "O", "Zn", "O", "Ga", "O", "H", "O", "H", "O", "O", "O", "O", "H", "O", "O", "H", "Cl", "Cl", "H", "H", "H", "H", "Zn", "O", "O", "O", "Zn", "O", "O", "O", "Ga", "Ga", "O", "O", "H", "Cl", "H", "Cl", "H", "H"], "positions": [[8.868, 9.608, 3.05], [4.489, 2.702, 5.114], [3.717, 7.121, 3.902], [6.086, 3.032, 4.03], [6.423, 4.947, 3.963], [3.377, 4.463, 5.578], [2.622, 1.39, 5.402], [1.716, 3.176, 5.243], [3.888, 10.652, 4.162], [0.259, 7.92, 5.051], [0.766, 6.134, 4.088], [2.601, 5.678, 4.016], [10.501, 5.272, 5.447], [7.698, 0.346, 4.124], [4.83, 9.322, 5.173], [9.493, 8.29, 4.071], [5.386, 7.717, 4.442], [3.435, 8.628, 6.243], [8.09, 4.944, 6.619], [6.345, 10.305, 5.376], [8.415, 7.617, 5.45], [1.709, 9.127, 5.236], [9.246, 10.39, 5.787], [6.727, 6.307, 5.645], [10.23, 7.105, 6.838], [7.258, 2.042, 5.269], [2.184, 5.177, 7.183], [3.678, 0.929, 7.12], [9.913, 2.411, 6.734], [0.573, 3.853, 6.89], [4.987, 5.459, 6.582], [7.68, 9.351, 6.783], [4.381, 7.154, 7.381], [0.994, 0.127, 5.881], [10.218, 0.599, 6.681], [8.079, 2.971, 6.749], [5.629, 1.426, 6.6], [6.286, 7.765, 7.385], [2.419, 8.978, 7.968], [6.467, 2.804, 7.964], [10.09, 6.826, 2.95], [9.985, 6.903, 2.0], [9.552, 5.044, 5.396], [6.706, 1.677, 2.732], [6.159, 1.301, 2.038], [6.772, 5.285, 3.134], [2.513, 8.651, 3.381], [1.832, 8.44, 2.737], [3.297, 10.146, 3.561], [2.369, 5.48, 9.229], [0.564, 8.507, 7.834], [3.378, 7.436, 8.968], [10.364, 5.398, 8.198], [7.062, 5.673, 9.146], [10.217, 9.327, 9.001], [8.782, 8.268, 8.312], [6.539, 0.092, 8.087], [5.671, 4.581, 8.238], [2.455, 10.354, 9.306], [1.444, 2.344, 8.276], [2.815, 1.186, 8.712], [9.832, 0.358, 8.53], [4.073, 1.6, 10.087], [8.717, 3.078, 9.51], [8.67, 4.879, 8.676], [7.132, 7.542, 9.116], [7.121, 1.503, 9.547], [4.138, 8.257, 10.665], [1.478, 2.586, 12.396], [10.657, 2.223, 9.576], [4.561, 3.312, 10.776], [0.156, 1.172, 11.334], [7.943, 3.855, 11.484], [0.929, 3.86, 10.611], [1.633, 10.275, 11.126], [6.374, 3.023, 10.938], [0.1, 5.381, 11.538], [3.491, 3.504, 12.294], [3.535, 4.442, 12.56], [1.245, 6.518, 10.609], [1.673, 7.317, 11.055], [8.765, 2.536, 12.525], [13.253, 8.558, 11.664], [0.443, 4.397, 13.112], [2.732, 0.807, 11.983], [3.241, 0.453, 12.725], [4.108, 4.36, 9.368], [5.201, 9.5, 12.155], [3.944, 11.872, 10.921], [12.576, 7.773, 14.758], [1.118, 1.755, 14.66], [5.958, 9.742, 9.048], [0.581, 4.847, 13.956], [13.367, 8.37, 12.615], [9.336, 2.927, 13.205], [9.254, 0.527, 12.136], [7.738, 7.825, 10.88], [10.197, 6.985, 12.517], [7.619, 0.153, 11.102], [10.78, 8.383, 13.679], [5.894, 9.013, 9.73], [9.126, 5.239, 10.914], [10.564, 9.269, 10.794], [8.423, 6.689, 12.143], [6.919, 9.406, 11.46], [7.414, 5.216, 12.798], [10.006, -0.525, 13.591], [-0.208, 0.039, 14.099], [7.7, 8.441, 13.694], [5.173, 9.112, 13.042], [4.69, 6.305, 11.909], [10.469, 8.373, 11.185], [6.464, 5.445, 12.851]], "held_atoms": [0, 1, 2, 3, 4, 5, 6, 7, 8, 9, 10, 11, 12, 13, 14, 15, 16, 17, 18, 19, 20, 21, 22, 23, 24, 25, 26, 27, 28, 29, 30, 31, 32, 33, 34, 35, 36, 37, 38, 39, 40, 41, 42, 43, 44, 45, 46, 47, 48], "kicked_atoms": [103], "direction_of_the_kick": [0, 0, 1], "moves_of_over_0.2_Å_by_the_end_of_the_trial_at_17.43_eV": {"O 50": [0.13, -0.3, 0.17], "O 59": [-0.06, -0.03, 0.25], "O 63": [-0.05, -0.17, 0.19], "Ga 64": [0.08, -0.09, 0.25], "In 66": [-0.2, -0.02, 0.09], "Zn 67": [-0.05, -0.34, -0.05], "In 68": [0.03, -0.25, 0.18], "In 69": [-0.05, -0.39, 0.18], "O 71": [0.06, -0.48, 0.13], "Ga 72": [0.14, -0.13, -0.11], "O 73": [-0.25, -0.58, 0.41], "Zn 74": [0.37, -0.06, 0.07], "Ga 76": [-0.1, -0.52, 0.13], "O 79": [0.03, -0.56, 0.25], "H 80": [-0.24, -0.43, 0.06], "O 81": [0.28, 0.59, 0.24], "O 83": [0.14, 0.47, 0.26], "O 84": [0.21, -0.07, 0.21], "H 85": [0.22, -0.11, 0.18], "O 87": [0.47, -0.19, 0.43], "Cl 89": [-2.13, -0.12, 1.3], "Cl 90": [-0.26, -0.05, 0.12], "H 91": [-0.28, -0.17, 0.09], "H 92": [-0.75, -0.32, -0.07], "H 94": [-0.72, 0.2, 0.43], "Zn 95": [0.24, -0.6, 0.0], "O 96": [0.26, 0.12, -0.06], "O 97": [-0.8, 2.96, 6.05], "Zn 99": [-2.03, 0.14, 3.34], "O 100": [-0.21, -0.07, 0.16], "O 102": [-0.19, -0.33, -0.03], "Ga 103": [0.86, 2.48, 8.34], "O 105": [3.26, 4.66, 8.65], "O 106": [-1.53, -0.48, 0.06], "H 107": [-2.85, -0.41, -0.23], "Cl 108": [0.95, -0.99, 7.73], "H 109": [0.56, -0.61, 0.07], "H 111": [-0.92, -0.03, -0.25], "H 112": [4.24, 5.4, 8.37]}}, "run_times": ["r²SCAN relaxation in VASP (113 atoms): 906 s on 32 vCPUs (AMD EPYC).", "single point in VASP (r²SCAN), 8 runs (106 to 113 atoms): 209 to 1,353 s each on 32 vCPUs (AMD EPYC, Intel Xeon).", "single points of a free atom or molecule in VASP, in several spin states (r²SCAN), 5 runs (1 to 7 atoms): 47 to 203 s each on 16 vCPUs (AMD EPYC, Intel Xeon).", "a leg of a r²SCAN trajectory in VASP, 31 runs (113 atoms): 1,373 to 6,612 s each on 32 vCPUs (AMD EPYC, Intel Xeon).", "single points in VASP (r²SCAN, r²SCAN+rVV10, PBEsol, RPBE), 2 runs (112 to 113 atoms): 294 to 721 s each on 32 vCPUs (AMD EPYC).", "single points of a free atom or molecule in VASP, in several spin states (r²SCAN, r²SCAN+rVV10, PBEsol, RPBE) (1 atoms): 77 s on 16 vCPUs (AMD EPYC).", "r²SCAN single point in VASP, with Bader's charges by critic2 (113 atoms): 218 s on 32 vCPUs (AMD EPYC).", "single points in VASP (r²SCAN, HSE06), 2 runs (112 to 113 atoms): 895 to 4,697 s each on 32 vCPUs (AMD EPYC).", "single points of a free atom or molecule in VASP, in several spin states (r²SCAN, HSE06) (1 atoms): 73 s on 16 vCPUs (AMD EPYC)."]}